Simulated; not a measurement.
{"formula": "BaLaON", "space_group": "Pca2_1", "property": "lattice thermal conductivity", "of": {"temperature_K": 600}, "method": {"name": "the phonons' Boltzmann equation with three-phonon, four-phonon and isotope scattering, and wave-like tunnelling between branches, on forces from r²SCAN", "program": "The DFT code, phono3py 4.13 and FourPhonon 1.3, with our own scripts for the force constants", "known_error": "In our test of r²SCAN near 300 K on 7 crystals with such strongly damped phonons, it was typically a factor of 1.4 from the measured value, and mostly too low."}, "notes": ["The crystal is taken as perfectly ordered, and any mixing of its elements on one kind of site, as in a solid solution, would usually lower the conductivity, and greatly if their masses differ widely.", "The conductivity is a mean over directions, for the perfect lattice as it is at 0 K, whether or not that survives to this temperature.", "The force constants were fitted to the forces in 86 randomly displaced supercells, with Born charges found by perturbation theory with r²SCAN.", "The strongest bonds set the cubic forces' share, which says little of a loosely held atom.", "The carriers' medians are weighted by the heat that each mode carries, and that of the free path needn't be the product of the other two. These medians follow whichever modes still carry the heat, so more scattering can raise them.", "The carriers' speed along a direction is only its part that way, and the figures that name no direction are of the mean.", "Branches are counted from the lowest at each wavevector.", "The phonons' mesh has 441 wavevectors, and a listed mode's share of the heat is that of all its equivalent wavevectors together. The modes nearest Γ also stand for the longer waves that the mesh misses, so their shares, and those of the lowest frequencies, depend on the mesh.", "Tunnelling between branches is in the conductivity, and is left out of the shares of the heat and of the medians.", "Wavevectors q are in the reciprocal axes of the conventional cell.", "The remaining notes are on the crystal's structure and ground state.", "The gap in r²SCAN is typically 20 to 30% too narrow, by our tests."], "caution": "Some of these results are doubtful; see the notes after them.", "structure": {"cell": {"a": 7.524, "b": 8.709, "c": 5.713}, "sites": [["Ba", "4a", 0.084, 0.1315, 0], ["La", "4a", 0.0858, 0.6177, -0.0078], ["O", "4a", 0.068, 0.1403, 0.5288], ["N", "4a", 0.095, 0.6073, 0.5669]], "relaxed_in": "r²SCAN", "starting_structure": "a calculated one from the Open Quantum Materials Database"}, "values": {"conductivity_W_per_m_K": 2.8, "conductivity_by_axis_W_per_m_K": {"a": 2.4, "b": 1.8, "c": 4.2}, "isotopically_pure_conductivity_W_per_m_K": 2.8, "conductivity_in_100_nm_grains_W_per_m_K": 2.3, "conductivity_by_axis_within_one_100_nm_grain_W_per_m_K": {"a": 2.0, "b": 1.5, "c": 3.6}, "frequency_below_which_heat_is_carried_in_100_nm_grains_cm-1": {"50%": 59, "90%": 126}, "percent_of_heat_by_the_lowest_three_branches_in_100_nm_grains": 41, "lattice_thermal_diffusivity_mm2_per_s": 1.6, "isochoric_heat_capacity_MJ_per_m3_K": 1.72, "heat_carriers": {"median_free_path_nm": 11, "median_speed_km_per_s": 2.2, "median_lifetime_ps": 5.4, "percent_of_heat_capacity_that_carries_half_the_heat": 2.9}, "heat_carriers_along_the_best_direction": {"median_speed_km_per_s": 1.9, "median_lifetime_ps": 3.7, "percent_of_heat_capacity_that_carries_half_the_heat": 3.0}, "heat_carriers_along_the_worst_direction": {"median_speed_km_per_s": 1.5, "median_lifetime_ps": 7.2, "percent_of_heat_capacity_that_carries_half_the_heat": 0.69}, "frequency_below_which_heat_is_carried_cm-1": {"50%": 48, "90%": 115}, "percent_of_heat_by_frequency_cm-1": {"0 to 20": 14, "20 to 40": 27, "40 to 60": 19, "60 to 80": 16, "80 to 100": 10, "100 to 120": 5, "120 to 140": 3, "140 to 160": 1, "160 to 180": 1, "180 to 200": 0, "over 200": 5}, "percent_of_heat_by_branch": {"1": 11, "2": 24, "3": 15, "4": 6, "5": 5, "6": 5, "7 to 48": 33}, "modes_that_carry_the_most_heat": [{"branch": 2, "at": "q = (0, 0, 1/9)", "equivalent_wavevectors": 2, "frequency_cm-1": 17, "speed_km_per_s": 2.5, "lifetime_ps": 72, "percent_of_heat": 1.9}, {"branch": 3, "at": "q = (1/7, 0, 0)", "equivalent_wavevectors": 2, "frequency_cm-1": 27, "speed_km_per_s": 4.2, "lifetime_ps": 27, "percent_of_heat": 1.9}, {"branch": 2, "at": "q = (1/7, 0, 0)", "equivalent_wavevectors": 2, "frequency_cm-1": 16, "speed_km_per_s": 2.5, "lifetime_ps": 67, "percent_of_heat": 1.8}, {"branch": 2, "at": "q = (0, 1/7, 1/9)", "equivalent_wavevectors": 4, "frequency_cm-1": 18, "speed_km_per_s": 2.4, "lifetime_ps": 43, "percent_of_heat": 1.7}, {"branch": 2, "at": "q = (1/7, 1/7, 0)", "equivalent_wavevectors": 4, "frequency_cm-1": 21, "speed_km_per_s": 2.5, "lifetime_ps": 41, "percent_of_heat": 1.7}, {"branch": 2, "at": "q = (1/7, 1/7, 1/9)", "equivalent_wavevectors": 8, "frequency_cm-1": 20, "speed_km_per_s": 2.2, "lifetime_ps": 29, "percent_of_heat": 1.7}, {"branch": 3, "at": "q = (1/7, 1/7, 0)", "equivalent_wavevectors": 4, "frequency_cm-1": 34, "speed_km_per_s": 4.0, "lifetime_ps": 15, "percent_of_heat": 1.6}, {"branch": 3, "at": "q = (1/7, 0, 1/9)", "equivalent_wavevectors": 4, "frequency_cm-1": 39, "speed_km_per_s": 4.2, "lifetime_ps": 13, "percent_of_heat": 1.6}], "heat_capacity_weighted_anharmonic_linewidth_percent_of_frequency": 7.3, "cubic_forces_at_classical_thermal_displacements_percent_of_harmonic": 25, "four_phonon_percent_of_heat_carrying_phonons_scattering": 15, "tunnelling_percent_of_conductivity": 14}, "ground_state": {"method": "r²SCAN", "program": "dft", "energy_above_hull_meV_per_atom": 52, "magnetic_order": "none"}, "notes_on_the_results": {"notes": ["The conductivity would be 17% higher without four-phonon scattering, and 3% lower in the relaxation-time approximation.", "Our own correction for the longest sound waves, which phono3py's mesh samples poorly, gives 8% of the conductivity.", "The grains' walls are taken to scatter every phonon. The conductivity in grains includes 0.41 W/(m K) of tunnelling, which was calculated again with the walls' scattering added to the modes' widths. The values by axis within one grain include tunnelling.", "Tunnelling isn't calculated again for the mean values without four-phonon scattering and with one isotope of each element, but is held at 0.41 W/(m K).", "By the fitted force constants, the lowest optical mode at Γ is 39 cm⁻¹, moving the atoms mostly along b, with 57% of its kinetic energy on Ba and 32% on La; and the lowest mode of the waves that double the cell, at q = (0, 1/2, 0), is 24 cm⁻¹, moving the atoms mostly along a, with 67% of its kinetic energy on La and 23% on Ba. Under 40 cm⁻¹ the fit can be off by tens of cm⁻¹, and can hide a weak instability. A mode can be low because its atoms are heavy, so these shares needn't show which atom is held most loosely.", "At 600 K its phonons are strongly damped. Heat then also shifts their frequencies, which is left out, and can change the value by a third or more.", "A separate calculation of its harmonic spectrum, by frozen waves, found no imaginary mode at its own wavevectors."]}, "run_times": {"this_property": ["Drawing of randomly displaced supercells: 2 s on 4 vCPUs (AMD EPYC).", "r²SCAN single point, 90 runs: from 8 s (64 atoms, 4 k-points) to 32 s (80 atoms, 2×2×2 k-mesh) on 16 vCPUs (AMD EPYC), summing to 26 min.", "r²SCAN DFPT permittivity and Born charges with their ground state (16 atoms, 60 k-points, further k-points of its own for the field's response): 42 s on 16 vCPUs (AMD EPYC).", "phono3py and FourPhonon, phonon Boltzmann transport with three-phonon scattering and randomly sampled four-phonon processes, after a fit of force constants to given forces (16 atoms, 441 three-phonon q-points): 3.9 min on 16 vCPUs (AMD EPYC).", "Together these used 8.1 vCPU-hours."]}}